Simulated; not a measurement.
{"formula": "MoGe2", "space_group": "Pnma", "property": "surface energy and work function", "of": {"face": "(1 0 2)", "termination": "Ge, with Ge at 0.42 Å and Ge at 0.51 Å beneath it as cut"}, "method": {"name": "r²SCAN on a slab", "program": "dft", "known_error": "In our r²SCAN tests, work functions were 0.2 eV too low on average and up to 0.7 (37 faces of 16 crystals), and five elements' mean surface energies within 21% of measurement; compounds' are untested."}, "notes": ["The surface stress is rough: in our test on one face of a metal, it went from 0.8 to 1.9 N/m with the mesh and the thickness.", "The cut breaks 22.6 Mo–Ge (2.58 to 2.85 Å) and 11.3 Ge–Ge (2.53 to 2.70 Å) bonds per nm², for the two new faces together.", "The slab is bare and stoichiometric. A learned potential (PET-OMat) chose its cut and starting positions, from which r²SCAN relaxed it. A reconstruction may have been missed, and no other thickness was tried."], "caution": "Some of these results are doubtful; see the notes after them.", "values": {"surface_energy_J_per_m2": 1.62, "work_function_eV": 4.47, "tensile_surface_stress_averaged_over_directions_N_per_m": 2.5, "outer_atoms_move_out_from_slab_middle_A": {"Ge": -0.4}}, "structure": {"cell": {"a": 6.349, "b": 3.462, "c": 8.575}, "sites": [["Mo", "4c", 0.2498, 0.25, 0.1711], ["Ge", "4c", 0.0633, 0.25, 0.8685], ["Ge", "4c", 0.1353, 0.25, 0.4597]], "relaxed_in": "r²SCAN", "starting_structure": "a measured one from the Crystallography Open Database", "slab": {"atoms": 36, "thickness_A": 10.7, "surface_cell": {"a": 3.46, "b": 15.32, "gamma": 90.0}}}, "ground_state": {"method": "r²SCAN", "program": "dft", "energy_above_hull_meV_per_atom": 0, "magnetic_order": "none"}, "notes_on_the_results": {"notes": ["Relaxing forms new Ge–Ge bonds of 2.53 Å in place of severed ones.", "It moves Ge atoms by up to 1.9 Å, so the values are of a face that has rearranged, and may no longer end as it was cut."]}, "run_times": {"this_property": ["The learned potential PET-OMat, screening and relaxations of candidate slabs, 3 runs (at most 112 atoms): from 29 s (1 face) to 2.9 min (14 faces) on 16 vCPUs (Intel Xeon), summing to 4.0 min.", "r²SCAN relaxation in a fixed cell, 3 runs (cell with vacuum): from 2.3 min (24 atoms, 66 k-points, 6 steps) to 3.7 min (36 atoms, 33 k-points, 5 steps) on 16 vCPUs (AMD EPYC), summing to 8.5 min.", "r²SCAN single point, 6 runs: from 18 s (12 atoms, 1,152 k-points) to 88 s (36 atoms, 64 k-points, cell with vacuum) on 16 vCPUs (AMD EPYC), summing to 4.2 min.", "Together these used 4.4 vCPU-hours.", "These runs were for 3 cuts of its faces together."]}}